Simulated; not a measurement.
{"formula": "RbAg2ThCl8", "space_group": "P-1", "property": "a calculation that gave no result", "of": {"calculation": "a fit to the energies of spin orders", "settings": {"transition": "Néel"}}, "method": {"name": "a fit to the energies of spin orders, for the crystal as relaxed in r²SCAN+rVV10", "program": "The DFT code for the ground state"}, "notes": ["The remaining notes are on the crystal's structure and ground state.", "r²SCAN+rVV10 can choose the wrong magnetic order, or give one to a crystal that really has none."], "caution": "The crystal's structure or ground state is in some doubt; see the notes after the results.", "structure": {"cell": {"a": 6.403, "b": 6.258, "c": 9.183, "alpha": 99.34, "beta": 108.57, "gamma": 90.71}, "sites": [["Rb", "1a", 0, 0, 0], ["Ag", "2i", 0.4755, 0.3899, 0.8044], ["Th", "1b", 0, 0, 0.5], ["Cl", "2i", 0.2117, 0.489, 0.9571], ["Cl", "2i", 0.2387, 0.3724, 0.525], ["Cl", "2i", 0.2347, 0.8192, 0.3244], ["Cl", "2i", 0.3095, 0.9306, 0.7648]], "relaxed_in": "r²SCAN+rVV10", "starting_structure": "a calculated one from the Alexandria database"}, "ground_state": {"method": "r²SCAN+rVV10", "program": "dft", "energy_above_hull_meV_per_atom": 105, "magnetic_order": "antiferromagnetic"}, "notes_on_the_results": {"notes": ["The calculation in r²SCAN+rVV10 gave no ordering temperature. The couplings were to be fitted to the energies of collinear orders. 16 runs were made, in cells of up to 24 atoms, of which 10 are left out, for moments that changed their sizes or directions. The k-meshes have 30 to 36 points. That leaves too few to fix the couplings, so there are no values. Spins that turn over or change size with their order don't follow a Heisenberg model.", "The remaining notes are on the crystal's structure and ground state.", "In r²SCAN+rVV10, a gap as narrow as this crystal's is often half the real one, or less."]}, "run_times": {"this_calculation": ["r²SCAN+rVV10 single point, 26 runs (spin-polarised): from 18 s (24 atoms, 36 k-points) to 76 s (24 atoms, 30 k-points) on 16 vCPUs, summing to 18 min."]}}